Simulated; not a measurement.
{"formula": "CsCaNpCl6", "space_group": "P-31c", "property": "refractive index and optical absorption", "method": {"name": "r²SCAN+rVV10 by independent particles, moved to HSE06's gap, without excitons, local fields, phonons or spin–orbit coupling", "program": "dft", "known_error": "In our test on PbTe, whose gap spin–orbit coupling nearly closes, this method falsely made it a solar cell of 28% efficiency."}, "notes": ["In a magnet one shift for all transitions is crude, and those within an ion's own shell, which colour many such crystals, are missing. With Np, spin–orbit coupling could lower the edge by anything from almost nothing to about 1.2 eV, and no value from this spectrum is corrected for that. If p, d or f levels of Np form a band edge, spin–orbit coupling mixes them, which can brighten a weak or forbidden transition, though not one that parity forbids, and can shrink the spread between polarisations. r²SCAN+rVV10 misplaces the f levels of Np, so the transitions from or to them are unreliable.", "Spin–orbit coupling, which is left out, splits a partly filled f shell, and may change the gap and this spectrum markedly.", "The onsets share the error of HSE06's gap. We have no test on such magnets, and in our tests on four magnetic dioxides of actinides HSE06 missed the measured gap by 0.3 eV on average.", "The remaining notes are on the crystal's structure and ground state.", "A partly filled 5f shell has several states in r²SCAN, and a calculation can end in one that is up to 0.1 eV per atom above the lowest, with another gap and another ranking of the magnetic orders.", "The ground state's moments on neptunium are the spins alone, without the orbital moments that spin–orbit coupling brings. The real moments on neptunium, and their order, may be quite different, or they may vanish.", "r²SCAN puts the filled 5f levels of neptunium too high and the empty ones too low, so the real gap may be much wider than r²SCAN's, as it was by 1.5 to 2 eV in our tests of three dioxides.", "With spin–orbit coupling a gap in r²SCAN+rVV10 is usually too narrow, so it needn't be nearer the real one than the gap without.", "r²SCAN+rVV10 can choose the wrong magnetic order, or give one to a crystal that really has none."], "caution": "Some of these results are doubtful; see the notes after them.", "values": {"refractive_index_at_long_wavelengths": 1.59, "electronic_permittivity": 2.54, "refractive_index_at_589_nm": 1.61, "refractive_index_at_589_nm_by_polarisation": {"across c": 1.62, "along c": 1.6}, "birefringence_at_long_wavelengths": 0.023, "birefringence_at_589_nm": 0.026, "abbe_number": 45, "onset_of_direct_absorption_at_1_per_μm_eV": 5.22, "onset_above_band_gap_eV": 1.28, "onset_of_direct_absorption_at_10_per_μm_eV": 5.27, "direct_absorption_at_589_nm_per_μm": 0, "efficiency_of_an_ideal_solar_cell_0.5_μm_thick_by_direct_absorption_percent": 0.0}, "structure": {"cell": {"a": 7.265, "c": 14.219}, "sites": [["Cs", "2b", 0, 0, 0], ["Ca", "2c", "1/3", "2/3", 0.25], ["Np", "2d", "2/3", "1/3", 0.25], ["Cl", "12i", -0.0027, 0.381, 0.6416]], "relaxed_in": "r²SCAN+rVV10", "starting_structure": "a calculated one from the Alexandria database"}, "ground_state": {"method": "r²SCAN+rVV10", "program": "dft", "energy_above_hull_meV_per_atom": 88, "magnetic_order": "ferromagnetic", "kind_of_order_is_decided_in_this_method": false}, "notes_on_the_results": {"notes": ["Spin–orbit coupling takes much of r²SCAN+rVV10's gap, so this spectrum, which lacks it, may be far from the real one.", "Every transition is moved up by 1.94 eV, which makes the least direct gap 3.95 eV, as in HSE06. That is also its band gap, to within 0.02 eV.", "The transition across r²SCAN+rVV10's least direct gap, at M, is forbidden or nearly so: its Kane energy 2|p|²/m is under 0.01 eV. No transition at that point up to 3.0 eV higher has a mean Kane energy of 1 eV.", "Direct absorption that is under 1 per μm, but can still matter in a thick piece, begins at the least direct gap of 3.95 eV.", "Some polarisation reaches 1 per μm at 5.22 eV, and at 5.32 eV all of them do, a spread of 0.10 eV. By axis, it is first reached at 5.22 eV across c and 5.32 eV along c.", "Up to 11 eV, the mean ε₂, smoothed by 0.1 eV, has 5 peaks, of which the lowest in energy and the most prominent are 1.2 at 5.4 eV, 0.52 at 7.0 eV, 3.0 at 8.7 eV and 3.1 at 10.4 eV.", "The remaining notes are on the crystal's structure and ground state.", "The magnetic order is undecided, since the lowest states are too close to rank with confidence. The spins lie 7.3 Å or more apart and hardly couple, so they would be paramagnetic at all but the lowest temperatures."]}, "run_times": {"this_property": ["HSE06 single point with band energies (18 atoms, 12 k-points, bands at 2 k-points, spin-polarised): 5.7 min on 16 vCPUs (Intel Xeon).", "HSE06 single point with band energies (18 atoms, 12 k-points, bands at 2 k-points, spin-polarised): 3.2 min on 32 vCPUs (Intel Xeon).", "PBEsol+U single point, 2 runs (18 atoms, 4 k-points, spin-polarised): 10 s to 2.0 min each on 4 vCPUs (Intel Xeon).", "PBEsol+U search for the lowest filling of the orbitals (18 atoms, 4 k-points, spin-polarised, light settings): 82 s on 4 vCPUs (Intel Xeon).", "r²SCAN+rVV10 single point with independent-particle optics, 2 runs (18 atoms, 75 k-points, spin-polarised): 86 s (1 k-point for the optics, 71 empty bands) and 6.8 min (144 empty bands, k·p interpolation between the k-points) on 16 vCPUs.", "Together these used 5.6 vCPU-hours."]}}